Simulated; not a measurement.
{"formula": "SrCaRu2Si2", "space_group": "P4mm", "property": "band gap", "method": {"name": "HSE06, without phonons or spin–orbit coupling", "program": "dft", "known_error": "In our tests HSE06 closed several narrow gaps, of up to 0.3 eV, and an optical one of 0.75 eV. A zero can also be false where the real crystal has a lower symmetry."}, "values": {"band_gap_eV": 0.0}, "structure": {"cell": {"a": 4.273, "c": 7.052}, "sites": [["Sr", "1a", 0, 0, 0], ["Ca", "1b", 0.5, 0.5, 0.3704], ["Ru", "2c", 0.5, 0, 0.6669], ["Si", "1a", 0, 0, 0.5143], ["Si", "1b", 0.5, 0.5, 0.8237]], "relaxed_in": "r²SCAN", "starting_structure": "a calculated one from the Open Quantum Materials Database"}, "ground_state": {"method": "r²SCAN", "program": "dft", "energy_above_hull_meV_per_atom": 8, "band_gap_eV": 0.0, "magnetic_order": "none"}, "run_times": {"this_property": ["HSE06 single point with band energies (6 atoms, 128 k-points, bands at 2 k-points): 19 s on 16 vCPUs (AMD EPYC)."]}}